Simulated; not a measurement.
{"formula": "Sr2PdZn4Ga3", "space_group": "P-4m2", "property": "Bader charges", "method": {"name": "r²SCAN, with Bader's analysis of the density", "program": "our DFT code", "known_error": "In our tests on over 100 crystals, our DFT code's and VASP's mean charges of an element differed by 0.01 e in the median, and by about 0.3 e at most, in perchlorates, where our DFT code's match a calculation with all the electrons."}, "notes": ["Sites are numbered by element in the order of the structure's list, and are given only where an element's atoms differ by 0.05 e or more.", "A Bader charge is not an oxidation state: in a salt it's usually smaller, and in an alloy it also counts how the atoms share the space.", "Our own script averages the atoms' charges, and gives any maximum of the density on a bond between two like atoms of a non-metal or metalloid to those atoms.", "Electrons between the atoms, as in an electride, count as an atom's unless the density has a maximum there."], "structure": {"cell": {"a": 4.356, "c": 10.561}, "sites": [["Sr", "2g", 0, 0.5, 0.2477], ["Pd", "1a", 0, 0, 0], ["Zn", "1c", 0.5, 0.5, 0.5], ["Zn", "1d", 0, 0, 0.5], ["Zn", "2g", 0, 0.5, 0.8744], ["Ga", "1b", 0.5, 0.5, 0], ["Ga", "2g", 0, 0.5, 0.632]], "relaxed_in": "r²SCAN", "starting_structure": "a calculated one from the Alexandria database"}, "values": {"mean_charges_e": {"Sr": 1.38, "Pd": -0.76, "Zn": -0.17, "Ga": -0.44}, "charges_of_unlike_sites_e": {"Ga1": -0.23, "Ga2": -0.54}, "mean_basin_volumes_Å3": {"Sr": 19.0, "Pd": 22.9, "Zn": 18.4, "Ga": 21.9}}, "ground_state": {"method": "r²SCAN", "program": "our DFT code", "energy_above_hull_meV_per_atom": 44, "magnetic_order": "none"}, "run_times": {"this_property": ["Our DFT code, r²SCAN single point with Bader charges (10 atoms, 432 k-points): 33 s on 4 vCPUs (AMD EPYC)."]}}